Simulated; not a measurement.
{"formula": "PbTiO3", "space_group": "P2_1/m", "property": "refractive index and optical absorption", "method": {"name": "r²SCAN+rVV10 by independent particles, moved to HSE06's gap, without excitons, local fields, phonons or spin–orbit coupling", "program": "dft", "known_error": "In our tests on 54 crystals with direct gaps over 1.2 eV, it missed the refractive index measured below the gap by 3% on average, while Abbe numbers were about a quarter too high, and absorption near the edge was often only half the measured."}, "notes": ["Local fields would lower the index and the absorption most for light polarised perpendicular to its layers. In our tests on four layered semiconductors, that index less the one within the layers was 0.2 to 0.6 too high, so a large birefringence may be half the real one, and a small one many times too small or of the wrong sign. If p, d or f levels of Pb form a band edge, spin–orbit coupling mixes them, which can brighten a weak or forbidden transition, though not one that parity forbids.", "The onsets share the error of HSE06's gap. In our tests on 25 oxides of early transition metals to which it gave 2 to 4 eV, HSE06 missed the measured gap, mostly an edge of absorption, by 0.4 eV on average, and was usually too wide.", "Coordinates of k are in the reciprocal axes of the conventional cell.", "The remaining notes are on the crystal's structure and ground state.", "The gap in r²SCAN+rVV10 is typically 20 to 30% too narrow, by our tests.", "With spin–orbit coupling a gap in r²SCAN+rVV10 is usually too narrow, so it needn't be nearer the real one than the gap without."], "caution": "The crystal's structure or ground state is in some doubt; see the notes after the results.", "values": {"refractive_index_at_long_wavelengths": 2.34, "electronic_permittivity": 5.5, "refractive_index_at_589_nm": 2.44, "refractive_index_at_589_nm_by_polarisation": {"perpendicular to the ab plane": 2.3, "along a": 2.49, "along b": 2.53}, "birefringence_at_long_wavelengths": 0.198, "birefringence_at_589_nm": 0.234, "abbe_number": 20, "onset_of_direct_absorption_at_1_per_μm_eV": 4.33, "onset_above_band_gap_eV": 0.69, "onset_of_direct_absorption_at_10_per_μm_eV": 4.42, "direct_absorption_at_589_nm_per_μm": 0, "efficiency_of_an_ideal_solar_cell_0.5_μm_thick_by_direct_absorption_percent": 0.0}, "measured": ["Measured on PbTiO3 (P4mm): electronic permittivity 6.25.", "Measured on PbTiO3 (P4mm): refractive index 2.6977 (at 589 nm).", "Measured on PbTiO3 (P4mm): refractive index 2.793 (at 488 nm, in the basal plane, 298 K).", "Measured on PbTiO3 (P4mm): refractive index 2.668 (ceramic, at 633 nm, 300 K, ellipsometry).", "Measured on PbTiO3 (P4mm): refractive index 2.6676 (at 632.8 nm, in the basal plane, 298 K).", "Measured on PbTiO3 (P4mm): refractive index 2.668 (ceramic, at 633 nm)."], "structure": {"cell": {"a": 3.758, "b": 5.874, "c": 6.321, "beta": 95.09}, "sites": [["Pb", "2e", 0.0807, 0.25, 0.356], ["Ti", "2e", 0.5022, 0.25, 0.9393], ["O", "2e", 0.0045, 0.25, 0.999], ["O", "4f", 0.469, 0.5114, 0.7778]], "relaxed_in": "r²SCAN+rVV10", "starting_structure": "a calculated one from the Alexandria database"}, "ground_state": {"method": "r²SCAN+rVV10", "program": "dft", "energy_above_hull_meV_per_atom": 96, "magnetic_order": "none"}, "notes_on_the_results": {"notes": ["Every transition is moved up by 1.06 eV, which makes the least direct gap 4.12 eV, as in HSE06. The band gap in HSE06 is 3.64 eV, and without phonons nothing is absorbed between the two.", "The transition across r²SCAN+rVV10's least direct gap, at the zone-boundary point k = (0.5, 0, −0.5), is forbidden or nearly so: its Kane energy 2|p|²/m is under 0.01 eV. The first transition at that point whose mean Kane energy is 1 eV or more lies 0.99 eV higher.", "The polarisations' onsets lie close together: their spread, from where one reaches 1 per μm to where all do, is 0.06 eV.", "Up to 11 eV, the mean ε₂, smoothed by 0.1 eV, has peaks of 9.7 at 5.4 eV and 6.9 at 8.6 eV.", "The mean indices, the absorption, its onsets and the efficiency are from n and k averaged over the three principal polarisations, whose permittivities are the eigenvalues of the complex tensor. The electronic permittivity is the mean of those eigenvalues in the static limit, and so needn't be the mean index squared.", "Spin–orbit coupling, which is left out, narrows the band gap by 0.15 eV, but hardly changes the least direct one.", "The remaining notes are on the crystal's structure and ground state.", "The crystal lies 96 meV per atom above another structure of this formula, a measured one (COD 2107521) in space group P4mm."]}, "run_times": {"this_property": ["HSE06 single point with band energies (10 atoms, 72 k-points, bands at 7 k-points): 16 s on 16 vCPUs (AMD EPYC).", "HSE06 single point with band energies, 3 runs (10 atoms): from 8 s (36 k-points, bands at 5 k-points) to 19 s (36 k-points, bands at 4 k-points) on 16 vCPUs (Intel Xeon), summing to 41 s.", "r²SCAN+rVV10 single point with independent-particle optics (10 atoms, 128 k-points, 85 bands, k·p interpolation between the k-points): 45 s on 4 vCPUs (AMD EPYC).", "r²SCAN+rVV10 single point with independent-particle optics (10 atoms, 128 k-points, 1 k-point for the optics, 27 empty bands): 18 s on 4 vCPUs (AMD EPYC).", "Together these used 19 vCPU-minutes.", "Of these, the runs added for an absorption spectrum (methods run: r²SCAN+rVV10) used 4.2 vCPU-minutes.", "A calculation may also rest on runs that weren't added for it."]}}